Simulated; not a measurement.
{"material": "amorphous SiO₂/largely crystalline HfO₂ with an oxide layer of 50% Al and 50% In", "family": "dipole layers between amorphous silica and largely crystalline hafnia", "design": {"dopant": "Al", "codopant": "In", "share": 50}, "added_cations_1e14_per_cm2": {"Al": 3.63, "In": 3.63}, "method": "Learned potentials made this structure. NEP89 quenched the two films, and PET-MAD relaxed them, and then, with every mass set to 25 u, melted the middle of the stack at 5000 K, held it at 3200 K for 4.5 ps, cooled it to 1400 K in 9 ps and then to 100 K, and relaxed it. r²SCAN at 500 eV (PAW, Γ point, dipole correction) then relaxed it for up to 12 steps, towards 0.12 eV/Å. Atoms tagged 0 stayed where the potentials put them, and those tagged 2 moved as one body. The undoped stacks' and crystalline oxides' values were calculated beforehand in the DFT code, with the same PAW files. A threshold shift is the vacuum step of a blank, which is the same stack with a layer of HfO₂, less this stack's.", "check_against_measurements": "This method missed its check: for six elements, differences between mean shifts were 0.32 V off, where 0.25 was allowed and predicting no change gives 0.44. That supports a large change's direction, and not its size. The other quantities are unchecked. Measured with Al alone, in other stacks: +40 mV for each 10¹⁴/cm² (Suarez-Segovia et al., IEEE Electron Device Letters), and +0.12 V for 0.56 nm of its oxide (Zheng et al., IEEE Transactions on Electron Devices, 2022). No measured shift was compared for In.", "limits": "There is no silicon channel, gate metal or fixed charge, and the layer was put at the interface by hand. The potentials have no explicit long-range electrostatics. PET-MAD's energies favour large dipoles more than r²SCAN's do, so it probably exaggerates differences between layers. The slab's free faces can set its gap. The melt's height is fixed by an assumed volume for each oxide, which the added thickness mostly repeats.", "note": "This is one small glass. Its step scatters from glass to glass by 0.6 to 1.2 V, depending on the layer, so only the mean of many is a prediction. A state's shares are as the DFT code divides it among the atoms, and another division would give other shares.", "zero_of_the_shifts": "The blank only adds HfO₂ to HfO₂, which should shift nothing, yet its vacuum step lies 0.26 ± 0.05 V from that of the stack with no layer, for an unknown cause. So the zero of these shifts is unsure by about that much, and those from the blank were mostly more negative than the measured ones.", "threshold_shift_of_all_cells_V": {"mean": 0.037, "standard_error": 0.075, "cells": 128, "mean_from_the_stack_with_no_layer": 0.302}, "r2SCAN": {"vacuum_step_hafnia_less_silica_eV": -1.728, "slab_gap_eV": 3.906, "highest_filled_state_shares": {"O": 0.95, "Si": 0.01, "Hf": 0.04, "Al": 0.0, "In": 0.0}, "lowest_empty_state_shares": {"O": 0.56, "Si": 0.02, "Hf": 0.12, "Al": 0.02, "In": 0.29}, "threshold_shift_V": -0.216, "largest_force_left_eV_per_angstrom": 0.072, "dopants": {"Al": {"effective_coordination_number": 4.25, "oxygen_bond_angstrom": 1.809, "share_of_its_oxygens_on_Si": 0.53, "share_of_its_oxygens_on_Hf": 0.53}, "In": {"effective_coordination_number": 5.11, "oxygen_bond_angstrom": 2.144, "share_of_its_oxygens_on_Si": 0.21, "share_of_its_oxygens_on_Hf": 0.74}}, "Si_O_Si_bridges": 40, "oxygens_on_one_Si": 16, "O_O_bonds": 0}, "structure_from_the_learned_potentials": {"cell_angstrom": [10.5, 10.5, 29.0], "elements": "O O O O O Si Si O Si Si Si Si O O O O O O Si O O O Si O Si Si O Si Si O O O O O O Si O O O O Si O O O O Si Si Si O O O Si Si Si O O O O O O O Si O O O Si O O Si Si O O Hf Hf O Hf Hf O Hf O O O O O Hf O O O O Hf O O Hf Hf Hf Hf Hf O Hf O O Hf Hf O O O O O O O O Hf O O Hf O Hf O O O O O Hf O O Hf O O O O O Hf O O O O Hf O Hf O O O Hf O Al In O O O In O O O Al Al O Al O O O In O O In", "tags": "11100010101011010011110001001100010111001110101101010011110111000111000021212112221112111112212111112221211122222222222121111112212221112112122211111111111111111111", "positions_angstrom": [[7.403, 0.703, 9.93], [1.306, 7.696, 9.887], [10.073, 8.295, 12.851], [3.056, 2.138, 5.384], [9.836, 2.84, 7.677], [6.588, 8.017, 8.634], [8.522, 4.056, 14.235], [6.633, 6.939, 7.43], [2.732, 8.215, 9.388], [5.746, 5.693, 6.942], [5.738, 3.165, 12.961], [9.728, 3.36, 6.123], [9.247, 9.495, 10.586], [5.294, 9.512, 12.036], [7.892, 8.933, 8.479], [2.565, 0.191, 11.463], [4.562, 0.267, 6.552], [6.863, 2.815, 7.617], [6.078, 8.096, 11.728], [2.635, 2.76, 11.035], [6.154, 1.824, 12.127], [6.397, 7.611, 10.199], [1.737, 2.535, 6.218], [1.404, 1.349, 7.294], [3.181, 6.99, 6.797], [1.094, 6.073, 10.11], [0.522, 5.616, 8.626], [4.098, 9.515, 7.418], [8.914, 9.202, 12.151], [5.252, 8.472, 14.652], [2.936, 9.624, 8.57], [5.341, 8.984, 8.307], [10.031, 4.957, 6.248], [0.62, 1.723, 12.415], [1.696, 6.51, 6.396], [1.609, 1.514, 11.155], [3.636, 8.464, 10.685], [6.734, 6.463, 14.767], [3.284, 7.019, 8.432], [5.412, 4.876, 8.303], [4.006, 9.988, 11.126], [0.694, 1.48, 9.783], [7.206, 3.905, 13.302], [1.871, 3.975, 6.987], [4.611, 4.096, 12.15], [6.883, 3.196, 6.022], [3.017, 4.189, 11.7], [6.634, 0.802, 16.999], [3.531, 8.483, 6.296], [2.132, 4.398, 13.063], [0.426, 2.668, 5.262], [5.281, 6.949, 14.148], [5.512, 3.273, 8.417], [0.095, 1.511, 8.25], [0.07, 5.939, 11.324], [7.534, 8.358, 12.448], [2.506, 5.322, 10.613], [9.488, 2.665, 14.308], [6.562, 4.777, 5.893], [4.032, 6.08, 14.71], [8.737, 0.092, 12.916], [8.513, 10.171, 9.296], [9.449, 0.382, 8.152], [4.343, 6.039, 6.217], [8.344, 2.953, 5.415], [6.084, 1.41, 10.563], [5.766, 2.856, 9.914], [5.372, 6.877, 12.525], [0.892, 5.282, 7.088], [4.426, 1.811, 6.175], [4.299, 2.592, 7.598], [5.72, 2.302, 5.327], [7.368, 1.793, 23.308], [0.221, 1.145, 19.79], [2.115, 0.65, 23.727], [0.101, 6.325, 19.852], [3.867, 1.8, 23.307], [5.871, 9.965, 20.121], [1.067, 1.06, 16.326], [2.112, 5.903, 23.735], [0.365, 3.053, 21.729], [9.115, 8.343, 23.676], [8.994, 7.38, 19.47], [6.785, 7.688, 17.043], [3.611, 1.303, 18.896], [5.62, 0.649, 23.73], [5.082, 2.749, 14.366], [5.529, 1.99, 19.515], [1.684, 7.576, 19.523], [5.756, 3.704, 18.376], [2.071, 4.664, 15.937], [0.362, 5.578, 21.92], [3.863, 7.053, 23.305], [0.979, 3.707, 14.472], [9.116, 9.711, 22.198], [7.213, 8.666, 15.292], [5.758, 8.926, 18.428], [2.144, 5.067, 20.035], [7.444, 6.228, 19.871], [5.715, 4.737, 20.068], [9.113, 5.901, 23.738], [0.364, 1.796, 23.308], [5.616, 9.714, 22.202], [9.04, 2.27, 19.248], [5.615, 5.905, 23.734], [3.818, 8.483, 18.411], [7.451, 10.42, 18.146], [9.072, 4.908, 20.225], [7.368, 0.328, 21.91], [5.614, 3.092, 23.682], [9.116, 3.088, 23.69], [2.114, 9.717, 22.199], [2.112, 8.344, 23.671], [0.364, 8.304, 21.718], [7.366, 7.05, 23.307], [0.364, 0.331, 21.912], [9.115, 4.46, 22.215], [7.374, 3.051, 21.729], [5.611, 8.346, 23.677], [5.131, 0.321, 17.476], [3.866, 8.305, 21.719], [0.186, 5.229, 18.146], [1.94, 4.2, 18.122], [5.665, 7.222, 19.574], [2.155, 0.017, 19.978], [7.428, 1.005, 19.861], [9.081, 8.229, 15.337], [7.37, 8.3, 21.72], [3.864, 5.578, 21.922], [5.509, 4.839, 16.69], [3.868, 0.331, 21.914], [5.615, 4.466, 22.212], [2.117, 3.091, 23.682], [0.202, 0.225, 18.024], [1.81, 2.434, 19.165], [7.001, 2.367, 17.31], [0.363, 7.052, 23.304], [3.177, 5.915, 17.848], [3.568, 6.754, 19.62], [9.114, 0.645, 23.728], [2.693, 0.529, 17.282], [7.367, 5.577, 21.921], [2.112, 4.464, 22.211], [3.867, 3.053, 21.725], [10.49, 6.53, 12.95], [4.058, 4.013, 15.49], [2.014, 2.152, 14.901], [3.844, 3.121, 17.771], [9.737, 5.056, 13.731], [9.106, 3.738, 17.712], [9.123, 10.413, 20.243], [7.494, 5.134, 18.115], [4.772, 0.545, 10.165], [6.978, 5.794, 16.423], [9.974, 1.069, 13.552], [0.244, 10.476, 14.791], [0.204, 8.587, 14.859], [8.235, 4.516, 15.788], [1.059, 7.035, 14.286], [0.348, 2.922, 16.791], [1.801, 9.225, 18.258], [1.404, 8.509, 16.326], [7.06, 0.141, 15.612], [2.453, 6.795, 15.881]]}, "structure_after_r2SCAN": {"cell_angstrom": [10.5, 10.5, 29.0], "elements": "O O O O O Si Si O Si Si Si Si O O O O O O Si O O O Si O Si Si O Si Si O O O O O O Si O O O O Si O O O O Si Si Si O O O Si Si Si O O O O O O O Si O O O Si O O Si Si O O Hf Hf O Hf Hf O Hf O O O O O Hf O O O O Hf O O Hf Hf Hf Hf Hf O Hf O O Hf Hf O O O O O O O O Hf O O Hf O Hf O O O O O Hf O O Hf O O O O O Hf O O O O Hf O Hf O O O Hf O Al In O O O In O O O Al Al O Al O O O In O O In", "tags": "11100010101011010011110001001100010111001110101101010011110111000111000021212112221112111112212111112221211122222222222121111112212221112112122211111111111111111111", "positions_angstrom": [[7.37, 0.698, 9.911], [1.282, 7.713, 9.869], [9.982, 8.317, 12.821], [3.056, 2.138, 5.384], [9.836, 2.84, 7.677], [6.588, 8.017, 8.634], [8.399, 4.063, 14.16], [6.633, 6.939, 7.43], [2.717, 8.214, 9.377], [5.746, 5.693, 6.942], [5.658, 3.155, 12.908], [9.728, 3.36, 6.123], [9.204, 9.486, 10.571], [5.278, 9.553, 11.979], [7.892, 8.933, 8.479], [2.542, 0.227, 11.466], [4.562, 0.267, 6.552], [6.863, 2.815, 7.617], [6.005, 8.105, 11.693], [2.577, 2.786, 10.994], [6.089, 1.801, 12.106], [6.381, 7.606, 10.188], [1.737, 2.535, 6.218], [1.404, 1.349, 7.294], [3.181, 6.99, 6.797], [1.061, 6.096, 10.102], [0.522, 5.616, 8.626], [4.098, 9.515, 7.418], [8.82, 9.211, 12.121], [5.075, 8.466, 14.579], [2.936, 9.624, 8.57], [5.341, 8.984, 8.307], [10.031, 4.957, 6.248], [0.566, 1.75, 12.402], [1.696, 6.51, 6.396], [1.572, 1.534, 11.15], [3.599, 8.488, 10.684], [6.56, 6.45, 14.67], [3.284, 7.019, 8.432], [5.412, 4.876, 8.303], [3.971, 10.021, 11.093], [0.659, 1.478, 9.787], [7.106, 3.925, 13.206], [1.871, 3.975, 6.987], [4.553, 4.105, 12.102], [6.883, 3.196, 6.022], [2.964, 4.203, 11.673], [6.421, 0.794, 16.883], [3.531, 8.483, 6.296], [2.081, 4.369, 13.041], [0.426, 2.668, 5.262], [5.106, 6.95, 14.063], [5.512, 3.273, 8.417], [0.095, 1.511, 8.25], [0.009, 5.954, 11.289], [7.451, 8.347, 12.454], [2.467, 5.36, 10.618], [9.351, 2.665, 14.221], [6.562, 4.777, 5.893], [3.855, 6.072, 14.593], [8.616, 0.12, 12.834], [8.493, 10.182, 9.281], [9.449, 0.382, 8.152], [4.343, 6.039, 6.217], [8.344, 2.953, 5.415], [6.051, 1.409, 10.54], [5.77, 2.87, 9.916], [5.24, 6.902, 12.444], [0.892, 5.282, 7.088], [4.426, 1.811, 6.175], [4.299, 2.592, 7.598], [5.72, 2.302, 5.327], [7.121, 1.751, 23.191], [-0.004, 1.133, 19.7], [1.868, 0.607, 23.61], [-0.128, 6.3, 19.742], [3.62, 1.757, 23.19], [5.622, 9.948, 20.01], [0.885, 1.055, 16.251], [1.865, 5.861, 23.618], [0.118, 3.01, 21.612], [8.868, 8.3, 23.56], [8.763, 7.353, 19.379], [6.592, 7.673, 16.941], [3.396, 1.295, 18.799], [5.373, 0.607, 23.614], [4.991, 2.732, 14.302], [5.317, 1.989, 19.401], [1.455, 7.556, 19.431], [5.528, 3.696, 18.251], [1.885, 4.674, 15.857], [0.115, 5.536, 21.804], [3.616, 7.011, 23.188], [0.843, 3.695, 14.39], [8.868, 9.668, 22.081], [7.062, 8.65, 15.188], [5.528, 8.916, 18.307], [1.91, 5.049, 19.937], [7.208, 6.208, 19.764], [5.47, 4.722, 19.957], [8.866, 5.859, 23.621], [0.117, 1.754, 23.191], [5.369, 9.672, 22.085], [8.809, 2.25, 19.144], [5.368, 5.863, 23.617], [3.588, 8.487, 18.334], [7.22, 10.407, 18.045], [8.834, 4.886, 20.114], [7.12, 0.286, 21.793], [5.367, 3.049, 23.565], [8.869, 3.045, 23.573], [1.867, 9.674, 22.082], [1.865, 8.302, 23.554], [0.117, 8.262, 21.601], [7.118, 7.008, 23.19], [0.117, 0.289, 21.795], [8.868, 4.418, 22.098], [7.127, 3.008, 21.612], [5.364, 8.303, 23.56], [4.915, 0.318, 17.359], [3.619, 8.263, 21.602], [-0.03, 5.223, 18.039], [1.73, 4.192, 18.02], [5.442, 7.218, 19.46], [1.902, 0.001, 19.895], [7.196, 0.979, 19.756], [8.93, 8.228, 15.258], [7.123, 8.258, 21.604], [3.617, 5.535, 21.805], [5.295, 4.815, 16.559], [3.621, 0.289, 21.798], [5.368, 4.423, 22.096], [1.87, 3.048, 23.565], [-0.016, 0.232, 17.924], [1.581, 2.424, 19.065], [6.784, 2.36, 17.19], [0.116, 7.01, 23.187], [2.982, 5.909, 17.765], [3.353, 6.744, 19.535], [8.867, 0.602, 23.611], [2.486, 0.502, 17.215], [7.12, 5.535, 21.804], [1.865, 4.421, 22.094], [3.62, 3.011, 21.608], [10.373, 6.541, 12.905], [3.849, 3.98, 15.342], [1.906, 2.174, 14.897], [3.62, 3.1, 17.677], [9.615, 5.061, 13.663], [8.891, 3.718, 17.611], [8.888, 10.393, 20.135], [7.261, 5.119, 18.011], [4.724, 0.573, 10.116], [6.768, 5.778, 16.323], [9.858, 1.083, 13.472], [0.097, 10.479, 14.704], [0.057, 8.584, 14.78], [8.069, 4.523, 15.698], [0.93, 7.027, 14.229], [0.146, 2.918, 16.694], [1.565, 9.209, 18.171], [1.227, 8.513, 16.238], [6.889, 0.115, 15.516], [2.313, 6.801, 15.812]]}, "run_times": ["melt and quench of 2 cells with the learned potential PET-MAD, 64 runs (164 atoms): 1,983 to 5,738 s each on 4 vCPUs (AMD EPYC, Intel Xeon).", "r²SCAN relaxation, 128 runs (164 atoms): 97 to 1,461 s each on 16 vCPUs (AMD EPYC, Intel Xeon).", "HSE06 single point, 4 runs (164 atoms): 412 to 609 s each on 16 vCPUs (AMD EPYC)."]}